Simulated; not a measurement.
{"formula": "Ba6P3O", "space_group": "Cmc2_1", "property": "plasma frequency and Fermi velocity", "method": {"name": "r²SCAN+rVV10", "program": "The DFT code and BoltzTraP2 26.3.1", "known_error": "In our tests on 28 metals, its plasma frequencies missed the measured ones by 13% in the median and were mostly too high, most of all in the magnets Fe and FeSn, at 1.7 and 2.6 times the measured."}, "notes": ["BoltzTraP2 interpolated the bands from 144 irreducible k-points. The sums over the Fermi surface are at 300 K, without spin–orbit coupling. The plasma frequency is Drude's, unscreened. All electrons are taken to have one mean free path λ, which isn't calculated. Correlations that make electrons heavier are left out.", "These are the figures of the magnetic order that is given, and can change much with that order.", "The remaining notes are on the crystal's structure and ground state.", "r²SCAN+rVV10 can give a metal moments that are too large, or that the real one lacks, and can choose the wrong order."], "caution": "Some of these results are doubtful; see the notes after them.", "structure": {"cell": {"a": 12.426, "b": 15.492, "c": 7.507}, "sites": [["Ba", "4a", 0, 0.0365, 0], ["Ba", "4a", 0, 0.212, 0.4844], ["Ba", "8b", 0.1515, 0.2607, 0.9964], ["Ba", "8b", 0.1534, 0.4837, 0.4661], ["P", "4a", 0, 0.3796, 0.7447], ["P", "8b", 0.1817, 0.1051, 0.6967], ["O", "4a", 0, 0.1787, 0.1475]], "relaxed_in": "r²SCAN+rVV10", "starting_structure": "a calculated one from the Alexandria database"}, "values": {"plasma_frequency_eV": 0.81, "rms_fermi_velocity_1e5_m_per_s": 1.83, "resistivity_times_mean_free_path_1e-16_ohm_m2": 159, "lowest_plasma_frequency_eV": 0.72, "highest_plasma_frequency_eV": 0.89, "resistivity_times_mean_free_path_along_best_axis_1e-16_ohm_m2": 116, "resistivity_times_mean_free_path_along_worst_axis_1e-16_ohm_m2": 253, "spin_polarisation_of_current_percent": 25}, "ground_state": {"method": "r²SCAN+rVV10", "program": "dft", "energy_above_hull_meV_per_atom": 58, "magnetic_order": "ferromagnetic", "kind_of_order_is_decided_in_this_method": false}, "notes_on_the_results": {"notes": ["The plasma frequency is 0.89 eV along a, 0.81 along c and 0.72 along b, with a root mean square of 0.81.", "The resistivity times λ is 116 × 10⁻¹⁶ Ω m² along a, 157 along c and 253 along b, with a harmonic mean of 159.", "The mean plasma frequency is 0.64 eV for the majority spin and 0.49 eV for the minority spin, which add in squares. In these sums the two spins have 0.24 and 0.03 states per eV and atom, with root-mean-square velocities of 1.55 and 3.20 × 10⁵ m/s. With one relaxation time, the current's spin polarisation is 25%, in favour of the majority spin.", "In this method it has few carriers, whose number rests on a slight overlap of the bands, so these figures are only rough.", "The remaining notes are on the crystal's structure and ground state.", "The magnetic order is undecided, since no order with opposed spins was tried."]}, "run_times": {"this_property": ["r²SCAN+rVV10 single point with band energies, 5 runs (20 atoms, 120 k-points, spin-polarised): from 65 s (bands at 26 k-points) to 3.9 min (bands at 320 k-points) on 16 vCPUs (AMD EPYC), summing to 13 min.", "BoltzTraP2, band interpolation and Boltzmann transport, 3 runs (20 atoms, 10 bands): from 3 s (26 irreducible k-points) to 3 s (144 irreducible k-points) on 4 vCPUs (AMD EPYC), summing to 9 s.", "Together these used 3.5 vCPU-hours."]}}